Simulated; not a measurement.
{"formula": "Sr2IrSi2", "space_group": "C2/m", "property": "Mössbauer parameters", "of": {"nucleus": "193Ir"}, "method": {"name": "r²SCAN", "program": "dft", "known_error": "These runs use's own PAW data, which differ from the ground state's."}, "notes": ["Spin–orbit coupling is left out, which can move the gradients at and beside Ir. In our tests it moved some heavy elements' by next to nothing, and Bi's in Bi₂Se₃ by over half.", "Where the asymmetry is near 1, the signs and Vzz's axis say little.", "The line was fitted to shifts from −2.26 to +0.26 mm/s, so one outside that range may be further off."], "structure": {"cell": {"a": 12.131, "b": 4.332, "c": 10.649, "beta": 121.36}, "sites": [["Sr", "4i", 0.0089, 0, 0.1696], ["Sr", "4i", 0.1812, 0, 0.6008], ["Ir", "4i", 0.2835, 0, 0.1277], ["Si", "4i", 0.3192, 0, 0.9295], ["Si", "4i", 0.5096, 0, 0.6272]], "relaxed_in": "r²SCAN", "starting_structure": "a guess, made by putting other elements into a known structure and scaling its cell"}, "values": {"sites": {"Ir": {"isomer_shift_mm_per_s": 0.36, "quadrupole_splitting_mm_per_s": -1.59, "Vzz_1e21_V_per_m2": -9.2, "asymmetry": 0.86, "Vzz_axis": "at 90° to its shortest bond (to Si)"}}}, "ground_state": {"method": "r²SCAN", "program": "dft", "energy_above_hull_meV_per_atom": 91, "magnetic_order": "none"}, "notes_on_the_results": {"notes": ["The parameters are for atoms at rest. Velocities are for the γ ray of 73 keV. The splitting has the sign of eQVzz, for the ground level's tabulated quadrupole moment Q of +751 mb (Stone, IAEA, INDC(NDS)-0833, 2021).", "By Löwdin's projections in the DFT code, Ir's d orbitals hold 8.09 electrons, and dxy + dx²−y² − (dxz + dyz)/2 − dz² is −0.15, with z along the axis of Vzz. These counts move charge from anions to cations, so they compare only between sites with like neighbours, and to about 0.03 electron. A positive imbalance makes Vzz more positive, but uneven p orbitals, which aren't counted, often outweigh it.", "The isomer shift is against Ir metal, from the density at the nucleus by a straight line that is fitted to the measured shifts of 7 sites. So few sites make the known error itself unsure, and five of them are complex ions, which we calculated in salts of our own choice."]}, "run_times": {"this_property": ["r²SCAN single point with electric field gradients (10 atoms, 1,760 k-points): 64 s on 16 vCPUs (Intel Xeon).", "r²SCAN single point with electric field gradients on a coarser k-mesh as a check (10 atoms, 810 k-points): 77 s on 4 vCPUs (Intel Xeon).", "r²SCAN single point (10 atoms, 400 k-points): 11 s on 16 vCPUs (AMD EPYC).", "Together these used 25 vCPU-minutes."]}}